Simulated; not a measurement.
{"formula": "CaGeO3", "space_group": "Pnma", "property": "infrared spectrum", "method": {"name": "r²SCAN, from the harmonic vibrations at Γ and the Born charges", "program": "dft", "known_error": "In our tests of r²SCAN on 200 measured infrared and Raman lines of 41 crystals, half of the frequencies were within 1.6% and nine in ten within 7%, soft ones worst, but no intensity was compared with a measurement."}, "notes": ["By symmetry, the optical modes are 7Ag + 5B1g + 7B2g + 5B3g, seen in Raman spectra alone; 9B1u + 7B2u + 9B3u, seen in infrared spectra alone; and 8Au, seen in neither.", "The lines are at their harmonic, transverse frequencies. Stability away from Γ wasn't calculated. Only some are described one by one, mostly the strongest. Intensities are areas, averaged over directions and for a mole of the formula as it's written. A relative one has the largest as 100, and is null where symmetry forbids the line. Brackets give the direction of the field that is absorbed. Only the main shares of the kinetic energy are given. A line with no motion named may still stretch bonds.", "The remaining notes are on the crystal's structure and ground state.", "A real form can lie above another if it is made at high pressure or temperature. DFT can also misrank two forms, as r²SCAN puts rutile above anatase, and hcp Co above bcc.", "The gap in r²SCAN is typically 20 to 30% too narrow, by our tests."], "caution": "Some of these results are doubtful; see the notes after them.", "values": {"infrared_active_lines": 25, "strongest_line_cm-1": 287, "its_intensity_km_per_mol": 599, "total_intensity_km_per_mol": 4298, "highest_polar_longitudinal_frequency_cm-1": 763, "lines": [{"frequency_cm-1": 150, "symmetry": "Au", "relative_intensity": null, "raman_active": false, "kinetic_energy": "Ge 40%, Ca 38%, O 22%"}, {"frequency_cm-1": 286, "symmetry": "B2u (∥ b)", "relative_intensity": 84, "raman_active": false, "kinetic_energy": "O 49%, Ge 49%"}, {"frequency_cm-1": 287, "symmetry": "B1u (∥ c)", "relative_intensity": 100, "raman_active": false, "kinetic_energy": "O 65%, Ge 35%"}, {"frequency_cm-1": 289, "symmetry": "B3u (∥ a)", "relative_intensity": 69, "raman_active": false, "kinetic_energy": "O 76%, Ge 23%"}, {"frequency_cm-1": 331, "symmetry": "B3u (∥ a)", "relative_intensity": 63, "raman_active": false, "kinetic_energy": "O 70%, Ge 29%"}, {"frequency_cm-1": 378, "symmetry": "B2u (∥ b)", "relative_intensity": 56, "raman_active": false, "kinetic_energy": "O 52%, Ge 47%"}, {"frequency_cm-1": 384, "symmetry": "B1u (∥ c)", "relative_intensity": 70, "raman_active": false, "kinetic_energy": "O 55%, Ge 37%"}, {"frequency_cm-1": 633, "symmetry": "B3u (∥ a)", "relative_intensity": 47, "raman_active": false, "kinetic_energy": "O 97%", "motion": "stretches Ge–O"}, {"frequency_cm-1": 654, "symmetry": "B2u (∥ b)", "relative_intensity": 42, "raman_active": false, "kinetic_energy": "O 98%", "motion": "stretches Ge–O"}, {"frequency_cm-1": 793, "symmetry": "B3g", "relative_intensity": null, "raman_active": true, "kinetic_energy": "O 100%", "motion": "stretches Ge–O"}], "all_absorbing_lines_cm-1": [164, 169, 173, 221, 234, 237, 264, 286, 287, 289, 309, 329, 331, 345, 365, 378, 384, 408, 454, 473, 542, 620, 633, 654, 664], "their_relative_intensities": [3, 10, 3, 32, 20, 12, 20, 84, 100, 69, 0, 15, 63, 7, 0, 56, 70, 11, 0, 2, 8, 7, 47, 42, 37]}, "structure": {"cell": {"a": 5.286, "b": 7.449, "c": 5.261}, "sites": [["Ca", "4c", 0.035, 0.25, 0.493], ["Ge", "4a", 0, 0, 0], ["O", "4c", 0.4882, 0.25, 0.5676], ["O", "8d", 0.2145, 0.5351, 0.7137]], "relaxed_in": "r²SCAN", "starting_structure": "a calculated one from the Materials Project"}, "ground_state": {"method": "r²SCAN", "program": "dft", "energy_above_hull_meV_per_atom": 65, "magnetic_order": "none"}, "notes_on_the_results": {"notes": ["The second strongest line, at 286 cm⁻¹, is 84% as strong as the strongest, so a small error could make them change places.", "The Born charges, as means over directions and each element's atoms, are 2.47 for Ca, 4.36 for Ge and −2.28 for O.", "The remaining notes are on the crystal's structure and ground state.", "The crystal lies 65 meV per atom above another structure of this formula, one from the Materials Project in space group I4_1/a."]}, "run_times": {"this_property": ["r²SCAN DFPT Γ-point phonons, permittivity and Born charges with their ground state (20 atoms, 72 k-points, 288-point k-mesh for the field's response in a reduced basis): 3.6 min on 16 vCPUs (AMD EPYC)."]}}